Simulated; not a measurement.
{"formula": "KPO3", "space_group": "P2_1/c", "property": "relaxed structure and formation energy", "method": {"name": "r²SCAN", "program": "dft", "known_error": "On oxides and halides in our tests, it missed measured formation enthalpies by 0.07 eV per atom and volumes by 1% on average. Its competing phases and elements may have used any of our builds. Put on one zero, their energies agreed within 0.13 meV per atom in nine of ten, but about one magnetic run in fifty ended in another state."}, "notes": ["A learned potential took the relaxation's first steps, and DFT finished it. No distortion of lower symmetry was looked for, except any that an order of spins or orbitals brings, so the crystal may be unstable against one.", "The hull is built from a list of measured and predicted phases of these elements, in the same method. Most of those were relaxed by a learned potential and then loosely by DFT, which in a few left the potential's cell as it was.", "A label such as K1 counts that element's sites, in the structure's order.", "The formation energy is relative to bcc K, black P (measured enthalpies usually start from red P or else from white P, which lies higher) and O₂ molecules.", "The relaxed crystal is itself among the listed phases, one from the Materials Project.", "The gap in r²SCAN is typically 20 to 30% too narrow, by our tests."], "values": {"formation_energy_eV_per_atom": -2.45, "energy_above_hull_meV_per_atom": 0, "cohesive_energy_eV_per_atom": 5.0, "band_gap_eV": 5.89, "gap_is_direct": true, "least_direct_gap_eV": 5.89, "density_g_per_cm3": 2.42, "volume_Å3_per_atom": 16.18, "magnetic_order": "none", "dimensions_of_bonding": 3, "is_polar": false, "nearest_neighbours_Å": {"P–O": 1.48, "K–O": 2.69}, "neighbours": {"K1": "7 O at 2.69 to 3.04 Å [1 more O at 3.64 Å]", "K2": "8 O at 2.75 to 3.04 Å", "P1 and P2": "4 O at 1.48 to 1.63 Å", "O1, O3 and O6": "1 P at 1.48 to 1.49 Å and 3 K at 2.69 to 3.04 Å", "O2": "1 P at 1.49 Å and 4 K at 2.82 to 3.04 Å", "O4 and O5": "2 P at 1.61 to 1.63 Å (129 to 130° apart) and 1 K at 2.82 to 3.03 Å"}, "shortest_distances_of_other_pairs_Å": {"K–P": 3.32, "K–K": 3.58}, "lowest_mixture_of_other_formulas": [{"formula": "K5P3O10", "space_group": "C2/c", "share_of_atoms": 0.514, "formation_energy_eV_per_atom": -2.455, "structure_is_by_analogy": true}, {"formula": "K2P4O11", "space_group": "C2", "share_of_atoms": 0.486, "formation_energy_eV_per_atom": -2.324, "structure_is_from": "our own calculations"}], "energy_above_that_mixture_meV_per_atom": -59}, "measured": ["Measured on KPO3 (phase not stated): density 2.393 g/cm³.", "Measured on KPO3 (phase not stated): density 2.45 g/cm³ (293 K).", "Measured: formation enthalpy -1246 kJ/mol, or -2.583 eV/atom (monoclinic).", "Measured: formation enthalpy -1246 kJ/mol (monoclinic).", "Measured on KPO3 (Pnma): volume 17.11 Å³/atom (diffraction)."], "structure": {"cell": {"a": 10.27, "b": 4.562, "c": 14.079, "beta": 101.05}, "sites": [["K", "4e", 0.0661, 0.2198, 0.1735], ["K", "4e", 0.3944, 0.7361, 0.6314], ["P", "4e", 0.2157, 0.2006, 0.4448], ["P", "4e", 0.3122, 0.6988, 0.3475], ["O", "4e", 0.0826, 0.2238, 0.3815], ["O", "4e", 0.2002, 0.7173, 0.2631], ["O", "4e", 0.236, 0.2289, 0.0495], ["O", "4e", 0.276, 0.6249, 0.939], ["O", "4e", 0.3238, 0.1236, 0.8954], ["O", "4e", 0.448, 0.7255, 0.8335]], "relaxed_in": "r²SCAN", "before_relaxation": {"source": "a calculated one from the Materials Project", "space_group": "P2_1/c", "cell": {"a": 10.232, "b": 4.553, "c": 14.027, "beta": 100.94}, "sites": [["K", "4e", 0.0659, 0.2223, 0.1738], ["K", "4e", 0.3945, 0.7353, 0.6315], ["P", "4e", 0.2158, 0.2023, 0.4456], ["P", "4e", 0.3122, 0.7006, 0.3475], ["O", "4e", 0.0822, 0.2265, 0.383], ["O", "4e", 0.1999, 0.7193, 0.2632], ["O", "4e", 0.2371, 0.2281, 0.0505], ["O", "4e", 0.2759, 0.6226, 0.939], ["O", "4e", 0.3234, 0.1213, 0.8955], ["O", "4e", 0.4482, 0.7239, 0.8335]]}}, "notes_on_the_results": {"notes": ["Through its 4 O, each P shares corners with 2 P (P–O–P 129 to 130°). That count leaves out K.", "Another structure of this formula, in space group P2_1/c too, lies 2 meV per atom above the crystal, which counts as a tie, and its volume is about 7% smaller.", "No moments survive from a start with parallel spins.", "The band gap is direct, at Γ."]}, "run_times": {"relaxation_and_ground_state": ["The learned potential PET-MAD, first guess at the structure, which DFT may not use (40 atoms): 22 s on 4 vCPUs (AMD EPYC).", "r²SCAN single point, 2 runs (40 atoms): 16 s (16 k-points, spin-polarised) and 17 s (60 k-points) on 16 vCPUs (AMD EPYC).", "r²SCAN relaxation (40 atoms, 16 k-points, 5 steps): 15 s on 16 vCPUs (AMD EPYC).", "r²SCAN single point with band energies, 2 runs (40 atoms, 16 k-points): 13 s (bands at 10 k-points) and 28 s (bands at 55 k-points) on 16 vCPUs (AMD EPYC).", "Together these used 25 vCPU-minutes."]}}